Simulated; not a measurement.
{"formula": "Ag0.254Rh0.746", "space_group": "Fm-3m", "property": "random alloy", "of": {"alloy": "Ag1-xRhx", "x": 0.746}, "method": {"name": "r²SCAN on a special quasirandom cell of 63 atoms, at 0 K and without the entropy of mixing", "program": "The DFT code, and icet 4.0 for the arrangement", "known_error": "In our tests on six alloys of two metals, the mixing energy missed the measured or fitted one by 17 meV per atom on average, and by 48 in Cu–Au."}, "notes": ["Neither end member was found to have moments, and the cell was calculated without spin.", "The distances are means over each shared site's 12 nearest atoms.", "The formation energy is relative to fcc Rh and fcc Ag.", "Our list of phases has no other structure of this formula, so none was compared."], "values": {"mixing_energy_meV_per_atom": 191.9, "interaction_parameter_eV_per_shared_site": 1.013, "formation_energy_eV_per_atom": 0.192, "density_g_per_cm3": 11.89, "volume_Å3_per_atom": 14.54, "volume_above_vegards_law_percent": -0.2, "mean_nearest_neighbour_distances_Å": {"Ag–Ag": 2.74, "Ag–Rh": 2.78, "Rh–Rh": 2.71}}, "structure": {"cell": {"a": 3.875}, "sites": [[{"Ag": 0.254, "Rh": 0.746}, "4a", 0, 0, 0]], "relaxed_in": "r²SCAN", "starting_structure": "one between the relaxed Ag and Rh, both begun in the structure of Ag, which is a measured one from the Crystallography Open Database"}, "ground_state": {"method": "r²SCAN", "program": "dft", "energy_above_hull_meV_per_atom": 192}, "notes_on_the_results": {"notes": ["The mixing energy takes the end members on their usual meshes, and would be 192.6 meV per atom with them on the cell's own k-points. In our tests on small cells of metals, the k-points left errors of up to 4 meV per atom in the mixing energy.", "The structure is the supercell's average, in Ag's symmetry, and the atoms lie up to 0.18 Å from its sites. A learned potential took the relaxation's first steps, and DFT finished it."]}, "run_times": {"this_property": ["r²SCAN single point, 11 runs: from 1 s (1 atom, 8×8×8 k-mesh, spin-polarised) to 33 s (1 atom, 7,560 k-points) on 4 vCPUs, summing to 85 s.", "r²SCAN single point (63 atoms, 120 k-points): 70 min on 16 vCPUs (AMD EPYC).", "r²SCAN relaxation, 6 runs (1 atom): from 4 s (19×19×19 k-mesh, 4 steps) to 17 s (13×13×13 k-mesh, spin-polarised, 5 steps) on 4 vCPUs, summing to 46 s.", "r²SCAN relaxation (63 atoms, 48 k-points, 6 steps): 40 min on 16 vCPUs (AMD EPYC).", "r²SCAN single point with band energies, 2 runs (1 atom): 2 s (14×14×14 k-mesh, bands at 376 k-points) and 4 s (15×15×15 k-mesh, bands at 413 k-points) on 4 vCPUs.", "The learned potential PET-MAD, first guess at the structure, which DFT may not use (1 atom): 12 s on 4 vCPUs (AMD EPYC).", "The learned potential PET-MAD, relaxations of the shaken end members, with the choice of their supercell (63 atoms): 58 s on 4 vCPUs (AMD EPYC).", "icet and the learned potential PET-MAD, search for a special quasirandom structure, and its relaxation to start DFT from (63 atoms): 26 s on 4 vCPUs (Intel Xeon).", "Together these used 30 vCPU-hours.", "Its runs, timed or not, include those on its pure end members."]}}